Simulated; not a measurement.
{"title": "Selective deposition: Mo(PhEt)₂ [bis(ethylbenzene)molybdenum] on a layer of the inhibitor AcOH [acetic acid] on bare Mo(110)", "layer": {"each_molecule_binds_by": "AcOH → C₂H₃O* + O* + ½ H₂", "molecules_in_the_full_cell": 6, "molecules_per_nm2": 3.9, "note": "The layer is taken as given here, whether or not it would form and last at a process's temperature."}, "notation": "A star marks what is bound to the surface, and an inhibitor's group is written as its formula in square brackets.", "series": [{"series": "Selective deposition: Mo(PhEt)₂ [bis(ethylbenzene)molybdenum] on a layer of AcOH [acetic acid] on each surface", "what_changes": "the surface"}, {"series": "Selective deposition: each precursor on a layer of AcOH [acetic acid] on bare Mo(110)", "what_changes": "the precursor"}, {"series": "Selective deposition: Mo(PhEt)₂ [bis(ethylbenzene)molybdenum] on a layer of each inhibitor on bare Mo(110)", "what_changes": "the inhibitor"}], "method": {"slab": "The slab was cut from the bulk crystal, with 4 atomic layers. The lowest 2 are held at the bulk's places. Its pattern was then repeated in a wider cell. Learned potentials proposed the layer's packing. For this record DFT relaxed all but the 44 held atoms of the slab's 130 (Mo₈₈C₁₂H₁₈O₁₂), in a periodic cell of 12.96 by 13.34 Å at 117° (1.54 nm²) that is 27.5 Å high. Those atoms and that height are the full layer's.", "dft": "Plane-wave PAW DFT, with a cutoff of 540 eV (around which the plane waves fade out), a 2×2 mesh of k-points shifted from Γ by 0.5 and 0.5 of a step, Gaussian smearing of 0.2 eV and a dipole correction. Each gas is one molecule in a box, at the same cutoff. Structures were converged on r²SCAN+rVV10's own forces, to 0.05 eV/Å, or at worst 0.1, unless a doubt says otherwise, by our optimiser, in which a learned potential only chooses the next point. Each energy is then a single point with a search for lower electronic states, magnetic ones included. The values in optB88-vdW and rev-vdW-DF2 are such single points on r²SCAN+rVV10's structures, and not those methods' own minima or saddles.", "search": "The structures were proposed by the potential PET-MAD (PET-MAD-S 1.6, learned from r²SCAN without spin), with D3(BJ) added. For binding, the whole precursor was dropped on the layer from up to 32 starts, and the lowest were briefly annealed with the layer. A reaction's own start counts as bound too, unless the potential's way in to it has a hump that would hinder it. A lower start behind such a hump is noted, or listed as a reaction if it binds by over 1.8 eV. Each search's energies count from the lowest, in DFT, of a few forms of the layer alone, among them any lower one that it had itself made. These reactions were searched, unless a note says otherwise: the sort that is fastest on the clean face and up to two others, at the roomiest places that the layer leaves, and the likeliest of a few sorts of attack on the inhibitor. For each, the precursor was lowered into the layer from up to 32 starts, held with its bonds half made, and annealed. The lowest structures were climbed to saddles, or scanned along those bonds. Where the top was low, the precursor was also drawn back out by stages, to look for a higher point on its way in. DFT then converged the best path's top and its products, but didn't follow the path between them. A saddle has a negative curvature in DFT along the reacting bonds, and may have soft unstable motions besides. Where none was reached, the top is a structure that springs held, without the springs' energy, which can lie above or below the true saddle. Where the way in has a top too, the values are for the one whose free energy at 500 K is estimated to be higher, and each rate takes whichever is higher by its own method and temperature. A second learned potential also annealed some of the best structures, and its structure is used where DFT found that clearly lower. A lower pose or path, or another reaction altogether, may exist.", "warnings": "The optimiser's points go through the program's interface for dynamics, which can warn of a trajectory's energy whenever the search jumps to an unrelated structure. A real change of electronic state at a given structure shows against its single point, and is then listed as a doubt.", "states": "All of these are r²SCAN+rVV10's, unless a key names another method. An atom's number is its place in the cell, and a bonded neighbour is any atom within about 1.3 times the sum of the covalent radii, which at a saddle can be a mere contact. Energies count from the surface before the step, with any arriving gas far away. Atoms' moments are Hirshfeld's. The dipole is the whole cell's, and is positive where its positive end is on top. The room above a site is the mean distance to the inhibitors' nearest heavy atom from points 1.5, 3 and 4.5 Å above it, each counted up to 6 Å. Positions are those of the precursor and the atoms that hold it, with the vacuum along +z.", "rates": "Rates are by transition-state theory, from each named method's energies on r²SCAN+rVV10's structures, with a value for each temperature. The spread is the range of the methods' logarithms. rev-vdW-DF2 and optB88-vdW are close kin, so their agreement shows little. Gases are ideal, with their translation, rigid rotation, symmetry number and spin. Estimated vibrations come from a rule of ours, which turns a gas's rigid motions into soft vibrations and is fitted to calculated ones, so their prefactors are only typical ones. On 919 calculated states, most of them outside that fit, it misses the free energy's thermal part by 12% on average (about 13-fold in a rate at 280 °C), and by far more with bulky ligands, so it's shifted to match a like calculated state where there is one. For a bulky precursor that is bonded or reacting on an insulator's layer, that shift instead comes from fits of ours to how tightly its structure is held, made on about 4,000 calculated states. With each face left out in turn, they miss those states' thermal part by 5% on average (about threefold in a rate at 250 °C). They're less sure in the most crowded states, and at a top that is no saddle. On a conductor's layer the same fits are used, and are less sure, since they were made on insulators. They're corrected there by half of their mean miss on the clean face, for that precursor or else for others. Every site is taken to cover 0.2 nm², to match the calculated one, to ignore its neighbours and to trap each molecule that strikes it while it's empty. Desorption follows from that by detailed balance. “At once” marks a constant over kT/h, about 10¹³ s⁻¹, where this theory fails and no spread is given. A reaction's rate is how fast an unreacted site is converted for good, if that were its only reaction. A product can fall back until its by-product leaves, or until a further step uses it up, which is assumed to take a second. Only the time that a site spends unreacted is counted, so a rate can exceed that step's. A reaction with no barrier, whose product lies below the bound molecule, is taken straight from the gas, with no wait as that molecule, so its rate is an upper limit. An H atom that splits off an arriving molecule on a metal is assumed not to return. The rate includes the wait for a molecule, so it can't exceed the collisions, and methods that all reach that limit may still differ on the barrier. Tunnelling, other conformers and a weakly bound molecule's free gliding are left out, so the spread isn't the whole error. These are single steps on an ideal face, and not rates of growth."}, "known_errors": ["This method's transition states missed our check against measurements: r²SCAN+rVV10 put 18 of 19, mostly of small molecules on silicon and metals, lower against the gas than experiments do, and was off by 0.38 eV on average (76% of their mean size, or 3.7 decades in a rate at 250 °C), and rev-vdW-DF2 by 0.30 eV (59%). A second check judged r²SCAN+rVV10's mean errors by pass marks that we fixed beforehand. Its measurements are mostly of small molecules, and its desorptions mostly of weakly bound ones, near 200 K. The 55 free-energy barriers to desorption from metals were 22% off, mostly too high, which passes, but is no better than guessing one value for all (rev-vdW-DF2 was 30% off, mostly too low, and misses). Without Au and Ag r²SCAN+rVV10's error is 32%, which would miss. The 31 on bare oxides and graphite were 18% off, which passes (rev-vdW-DF2 was 29% off, and misses). The 20 prefactors of desorption were 1.5 decades off, mostly too high, which only just passes, but is no better than guessing one value for all. The 16 free-energy barriers to a first reaction on metals were 26% off, mostly too low, which misses (rev-vdW-DF2 was 26% off, mostly too low, and misses). The 14 free-energy barriers to a layer's decomposition on metals were 51% off, mostly too high, which misses, and is no better than guessing one value for all (rev-vdW-DF2 was 50% off, and misses). The worst was four times too high, in a perfect layer that left its fragments no free site, and 3 more layers gave no value. The 10 chances that a precursor reacts at a collision were 4.2 decades off, too high in 8, which misses, and is no better than guessing one value for all (rev-vdW-DF2 was 4.0 decades off, too high in 8, and misses). About half of those references are our estimates from the dose that saturates a face, whereas the calculation is for its best site. The 12 chances that H₂ or CH₄ reacts at a collision with a metal were 1.6 decades off, too high in 12, which passes (rev-vdW-DF2 was 1.0 decades off, too high in 10, and passes). The 43 full layers' densities were 27% off, which misses. On metals the outcome was right for 42 of 43 molecules that react on heating, and 18 of 27 that leave whole, which misses. Another 5 of its slowest cases hadn't ended. No rate was checked for a precursor of Mo, Ru or Hf, on a native oxide, or for any precursor on a layer.", "The layer is one packing in a small periodic cell, on an ideal slab, and a missing molecule repeats in every cell. A real layer has a range of gaps, and boundaries and dirt, and can spread aside to make room. A co-reactant can also change it, as by hydrolysing a silane's remaining ligands. So these numbers don't say whether a real film grows. No barrier in a layer has been checked against a measurement.", "Forty cases on layers were searched again, from another seed and with twice the effort. In r²SCAN+rVV10, 76 bound states moved by 0.06 eV on average (5% of the binding), and three were lower by 0.2 to 0.9 eV. 126 reactions' tops moved by 0.15 eV (13% of their mean distance from the gas's level): 12 were lower by 0.2 to 1.3 eV, and 14 higher by 0.2 to 1.0. So the fastest rate at 250 °C moved over a hundredfold on 17 of 75 faces. Both searches share their potentials and their rules for sites, and can miss the same path.", "Outside the rates, energies are electronic ones, extrapolated to no smearing, with no zero-point, thermal or entropy terms and no spin–orbit coupling. They hold for this slab and coverage, and the slab's size wasn't varied for this case.", "These are calculated steps on ideal slabs, and no forecast of whether or where a film grows, even where the methods agree. A rule that we built on such steps called 22 of 50 published cases of selective deposition rightly (44%), where always saying “no selectivity” gets 25."], "on_the_full_layer": {"the_layer_alone": {"room_above_the_roomiest_site_Å": 2.6, "work_function_eV": 3.94, "dipole_e_Å": 0.75}, "binding": {"value": {"quantity": "adsorption energy of the whole precursor, which is negative where it binds", "eV": {"r²SCAN+rVV10": -1.27, "optB88-vdW": -1.47, "rev-vdW-DF2": -1.1}, "agreement": "The slab's 3 methods with dispersion agree on the sign, and span 0.37 eV, or 29% of r²SCAN+rVV10's value."}, "held_by": "no bond or hydrogen bond, going by distances", "shortest_distances_Å": {"its H to an inhibitor's O": 2.37}, "height_of_its_Mo_above_the_undisturbed_layer's_highest_heavy_atom_Å": 2.9, "bader_charge_of_the_bound_molecule_e": 0.38, "notes": ["optB88-vdW's values are less sure, since the program warned of the bound precursor (density in vacuum).", "rev-vdW-DF2's values are less sure, since the program warned of the bound precursor (density in vacuum)."]}, "reactions": [{"sort": "scission of one of its C–H bonds", "equation": "Mo(PhEt)₂ → C₁₆H₁₉Mo* + H*, by C–H scission"}], "not_searched": ["No further reaction was searched, since in the learned potential the precursor reacts freely with the face itself."], "rates": {"celsius": [150, 250, 350], "gas_pressure_Pa": 10, "log10_collisions_with_a_site_per_second": [4.2, 4.1, 4.1], "the_whole_molecule": {"vibrations": "estimated", "entropy_of_adsorption_J_per_mol_K_at_250_C_and_1_bar": -202, "desorption": {"log10_prefactor_per_second_at_250_C": 18.4, "arrhenius_activation_energy_eV_at_250_C": {"r²SCAN+rVV10": 1.16, "rev-vdW-DF2": 0.99, "optB88-vdW": 1.35}, "log10_rate_constant_per_second": {"r²SCAN+rVV10": [4.6, 7.3, 9.0], "rev-vdW-DF2": [6.7, 9.0, 10.5], "optB88-vdW": [2.3, 5.4, 7.5], "spread": [4.4, 3.6, 3.0]}}, "log10_share_of_sites_taken_if_it_did_not_react": {"r²SCAN+rVV10": [-0.6, -3.1, -5.0], "rev-vdW-DF2": [-2.5, -4.8, -6.4], "optB88-vdW": [0.0, -1.3, -3.4], "spread": [2.5, 3.5, 3.0]}}, "reactions": [{"equation": "Mo(PhEt)₂ → C₁₆H₁₉Mo* + H*, by C–H scission"}]}}, "on_the_layer_with_one_molecule_missing": {"the_layer_alone": {"room_above_the_roomiest_site_Å": 2.7, "work_function_eV": 4.01, "dipole_e_Å": 0.69}, "binding": {"doubts": ["Some of these results are doubtful; see the notes after them."], "value": {"quantity": "adsorption energy of the whole precursor, which is negative where it binds", "eV": {"r²SCAN+rVV10": -1.68, "optB88-vdW": -1.86, "rev-vdW-DF2": -1.49}, "agreement": "The slab's 3 methods with dispersion agree on the sign, and span 0.37 eV, or 22% of r²SCAN+rVV10's value."}, "held_by": "the charge that it has traded with the surface, with no bond or hydrogen bond, going by distances", "shortest_distances_Å": {"its H to an inhibitor's O": 2.16}, "height_of_its_Mo_above_the_undisturbed_layer's_highest_heavy_atom_Å": 2.0, "bader_charge_of_the_bound_molecule_e": 0.44, "notes_on_the_results": {"doubts": ["The bound precursor is partly or wholly an ion, with no bond to the face or the layer. Such ions repel, so this binding holds only for about one to a cell, and doesn't show that they would fill the sites. No hybrid checked that transfer of charge, which semilocal functionals tend to overstate."]}}, "reactions": [{"sort": "scission of one of its C–H bonds", "equation": "Mo(PhEt)₂ → C₁₆H₁₉Mo* + H*, by C–H scission"}, {"sort": "the reaction of a pose as DFT relaxed it", "equation": "Mo(PhEt)₂ → its products* (Mo–C parted)", "outcome": "A pose that the learned potential had reached from the gas, with springs keeping the precursor whole, reacted as DFT relaxed it. No barrier before that pose was searched for.", "values": [{"quantity": "reaction energy with all the products on the surface, from the layer and the gas apart", "eV": {"r²SCAN+rVV10": -2.0, "optB88-vdW": -2.18, "rev-vdW-DF2": -1.7}, "agreement": "The slab's 3 methods with dispersion agree on the sign, and span 0.48 eV, or 24% of r²SCAN+rVV10's value."}], "states": [{"state": "the products on the surface", "energy_eV": -2.0, "height_of_its_Mo_above_the_undisturbed_layer's_highest_heavy_atom_Å": -0.9, "bonded_neighbours_Å": {"Mo124": "O116 2.16, O109 2.22, C148 2.28, C147 2.28, C145 2.28, C146 2.35, C150 2.35, C149 2.38, Mo69 2.57, Mo73 2.71, Mo72 3.30, Mo70 3.36"}, "bader_charges_e": {"Mo124": 1.04}, "work_function_eV": 3.57, "dipole_e_Å": 1.07}]}], "not_searched": ["No further reaction was searched, since in the learned potential the precursor reacts freely with the face itself."], "rates": {"celsius": [150, 250, 350], "gas_pressure_Pa": 10, "log10_collisions_with_a_site_per_second": [4.2, 4.1, 4.1], "the_whole_molecule": {"vibrations": "estimated", "entropy_of_adsorption_J_per_mol_K_at_250_C_and_1_bar": -202, "desorption": {"log10_prefactor_per_second_at_250_C": 18.4, "arrhenius_activation_energy_eV_at_250_C": {"r²SCAN+rVV10": 1.56, "rev-vdW-DF2": 1.38, "optB88-vdW": 1.75}, "log10_rate_constant_per_second": {"rev-vdW-DF2": [2.0, 5.2, 7.3], "optB88-vdW": [-2.4, 1.6, 4.3]}}, "log10_share_of_sites_taken_if_it_did_not_react": {"r²SCAN+rVV10": [0.0, -0.1, -1.7], "rev-vdW-DF2": [0.0, -1.1, -3.2], "optB88-vdW": [0.0, 0.0, -0.4], "spread": [0.0, 1.1, 2.8]}}, "reactions": [{"equation": "Mo(PhEt)₂ → C₁₆H₁₉Mo* + H*, by C–H scission"}, {"equation": "Mo(PhEt)₂ → its products* (Mo–C parted)", "note": "No barrier was found on the path to its product. By r²SCAN+rVV10 at 350 °C its product mostly falls back, so its rate rests on the assumed further step, and would be higher if that is quicker.", "vibrations": "estimated", "log10_rate_of_first_reaching_its_product_per_site_per_second": {"r²SCAN+rVV10": [4.2, 4.1, 4.1], "rev-vdW-DF2": [4.2, 4.1, 4.1], "optB88-vdW": [4.2, 4.1, 4.1], "spread": [0.0, 0.0, 0.0]}, "log10_rate_per_site_per_second_if_it_were_the_only_reaction": {"r²SCAN+rVV10": [4.2, 4.1, 3.5], "rev-vdW-DF2": [4.2, 3.7, 1.2], "optB88-vdW": [4.2, 4.1, 4.0], "spread": [0.0, 0.4, 2.8]}}]}}, "run_times": ["annealing of the layer with the learned potential PET-MAD and D3(BJ), 2 runs (123 to 130 atoms): 388 to 445 s each on 16 vCPUs (AMD EPYC).", "search for the precursor's poses on the layer with the learned potential PET-MAD and D3(BJ), 2 runs (160 to 167 atoms): 847 to 1,145 s each on 16 vCPUs (AMD EPYC).", "search for the precursor's reaction in the layer with the learned potential PET-MAD and D3(BJ), 2 runs (160 to 167 atoms): 2,480 to 3,469 s each on 16 vCPUs (AMD EPYC).", "r²SCAN+rVV10 relaxation of a molecule in the DFT code, with the learned potential PET-MAD choosing the steps, 2 runs (37 atoms): 103 to 442 s each on 16 vCPUs (AMD EPYC).", "r²SCAN+rVV10 single point of a molecule in the DFT code, with a search for lower electronic states (37 atoms): 60 s on 16 vCPUs (AMD EPYC).", "r²SCAN+rVV10 relaxation, with the learned potential PET-MAD choosing the steps, 14 runs (123 to 167 atoms): 78 to 2,290 s each on 16 vCPUs (AMD EPYC, Intel Xeon).", "anneals by molecular dynamics, and relaxations with a learned potential, and not DFT, 6 runs (160 to 167 atoms): 70 to 173 s each on one shared H100.", "r²SCAN+rVV10 single point, with a search for lower electronic states, 9 runs (123 to 167 atoms): 1,380 to 5,009 s each on 16 vCPUs (AMD EPYC, Intel Xeon).", "r²SCAN+rVV10 relaxation, with the learned potential PET-MAD choosing the steps, 3 runs (160 to 167 atoms): 675 to 1,057 s each on 32 vCPUs (Intel Xeon).", "r²SCAN+rVV10 single point, with a search for lower electronic states, 3 runs (160 to 167 atoms): 552 to 839 s each on 32 vCPUs (Intel Xeon).", "r²SCAN+rVV10 search for a saddle in the DFT code, with the learned potential PET-MAD choosing the steps, 4 runs (160 to 167 atoms): 767 to 5,401 s each on 16 vCPUs (AMD EPYC, Intel Xeon).", "rev-vdW-DF2 single point, with a search for lower electronic states, 6 runs (123 to 167 atoms): 760 to 2,854 s each on 16 vCPUs (AMD EPYC, Intel Xeon).", "optB88-vdW single point, with a search for lower electronic states, 6 runs (123 to 167 atoms): 839 to 2,538 s each on 16 vCPUs (AMD EPYC, Intel Xeon).", "rev-vdW-DF2 single point of a molecule in the DFT code, with a search for lower electronic states (37 atoms): 53 s on 16 vCPUs (AMD EPYC).", "optB88-vdW single point of a molecule in the DFT code, with a search for lower electronic states (37 atoms): 33 s on 16 vCPUs (AMD EPYC).", "rev-vdW-DF2 single point, with a search for lower electronic states, 3 runs (160 to 167 atoms): 445 to 515 s each on 32 vCPUs (Intel Xeon).", "optB88-vdW single point, with a search for lower electronic states, 3 runs (160 to 167 atoms): 257 to 657 s each on 32 vCPUs (AMD EPYC, Intel Xeon)."]}